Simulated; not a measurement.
{"formula": "PdVSe4", "space_group": "C2/m", "property": "magnetic ground state among collinear orders", "method": {"name": "r²SCAN+rVV10", "program": "dft", "known_error": "On metals of V to Ni other than oxides and halides in our tests, it told rightly whether a magnet has a net moment or is an antiferromagnet in 82 of 96, made strong magnets' net moments 14% too large on average, and gave moments to 13 of 22 that have no magnetic order. Its competing phases and elements may have used any of our builds. Put on one zero, their energies agreed within 0.13 meV per atom in nine of ten, but about one magnetic run in fifty ended in another state."}, "notes": ["The moments are spins alone, and a site's is that within a sphere whose radius is about 0.4 of its atom's shortest bond.", "A label such as Se1 counts that element's sites, in the structure's order.", "Plain r²SCAN's moments in the antiferromagnetic metals that we tested were about right where the measured ones are large, but 1 to 2 μB too high where those are about 2 μB or less. Plain r²SCAN also gives moments, small or large, to many metals that have no magnetic order.", "Without a U, r²SCAN+rVV10 can turn an insulating sulfide or selenide with moments into a metal, as r²SCAN did GaV₄S₈ in our tests, though most such metals had no gap in HSE06 either."], "caution": "Some of these results are doubtful; see the notes after them.", "structure": {"cell": {"a": 12.733, "b": 3.539, "c": 6.325, "beta": 120.18}, "sites": [["Pd", "2a", 0, 0, 0], ["V", "2d", 0, 0.5, 0.5], ["Se", "4i", 0.1281, 0, 0.4613], ["Se", "4i", 0.3706, 0, 0.04]], "relaxed_in": "r²SCAN+rVV10", "starting_structure": "a calculated one from the Alexandria database"}, "values": {"magnetic_order": "antiferromagnetic", "kind_of_order_is_decided_in_this_method": true, "net_moment_μB_per_formula_unit": 0.0, "site_moments_μB": {"Pd": [0.09, -0.09], "V": [1.41, -1.41], "Se1": [0.11, -0.11], "Se2": [0.03, -0.03]}, "list_of_orders": [{"order": "the ground state's order (spins opposed in none of the V–V pairs at 3.53 Å, none at 6.31 Å and all at 6.61 Å)", "energy_meV_per_magnetic_atom": -9.8}, {"order": "parallel spins", "energy_meV_per_magnetic_atom": 0}, {"order": "spins opposed in half of the V–V pairs at 3.53 Å, none at 6.31 Å and 1/4 at 6.61 Å", "energy_meV_per_magnetic_atom": 35}, {"order": "spins opposed in half of the V–V pairs at 3.53 Å, none at 6.31 Å and 3/4 at 6.61 Å", "energy_meV_per_magnetic_atom": 41}, {"order": "spins opposed in all of the V–V pairs at 3.53 Å, all at 6.31 Å and half at 6.61 Å", "energy_meV_per_magnetic_atom": 42}]}, "ground_state": {"method": "r²SCAN+rVV10", "program": "dft", "energy_above_hull_meV_per_atom": 52}, "notes_on_the_results": {"notes": ["By their coarse meshes of k-points, the list's energies can be several meV off.", "Spins are parallel out to 6.32 Å, and opposed in all of the V–V pairs at 6.57 Å and in all at 6.61 Å. The spins form alternating (100) layers, 5.5 Å apart.", "This is the lowest state found from nine collinear starts. The list's distances and energies, per V, are from rougher runs with fewer k-points, on the structure relaxed from parallel spins. With the two compared states relaxed and with the full k-points, this state lies 11.0 meV per V below parallel spins. The list leaves out further states, from +50 up."]}}